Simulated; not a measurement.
{"formula": "Y3Rh9GeB2", "space_group": "P-3m1", "property": "magnetic ground state among collinear orders", "method": {"name": "r²SCAN", "program": "dft", "known_error": "On metals with no moment on V to Ni or in an f shell in our tests, it told rightly whether a magnet has a net moment or is an antiferromagnet in 4 of 7, gave moments to 7 of 18 that have no magnetic order, and made weak magnets' moments several times too large. Its competing phases and elements may have used any of our builds. Put on one zero, their energies agreed within 0.13 meV per atom in nine of ten, but about one magnetic run in fifty ended in another state."}, "notes": ["The moments are spins alone, and a site's is that within a sphere whose radius is about 0.4 of its atom's shortest bond.", "A label such as Rh1 counts that element's sites, in the structure's order."], "caution": "Some of these results are doubtful; see the notes after them.", "values": {"magnetic_order": "ferromagnetic", "kind_of_order_is_decided_in_this_method": false, "net_moment_μB_per_formula_unit": 1.42, "magnetisation_T": 0.07, "site_moments_μB": {"Rh1": 0.19, "Rh2": 0.15}, "spin_polarisation_at_fermi_level_percent": -40, "list_of_orders": [{"order": "parallel spins", "energy_meV_per_magnetic_atom": 0}, {"order": "no moments", "energy_meV_per_magnetic_atom": 2.2}]}, "structure": {"cell": {"a": 6.045, "c": 7.483}, "sites": [["Y", "1a", 0, 0, 0], ["Y", "2d", "1/3", "2/3", 0.3357], ["Rh", "3e", 0.5, 0, 0], ["Rh", "6i", 0.1773, 0.8227, 0.6866], ["Ge", "1b", 0, 0, 0.5], ["B", "2d", "1/3", "2/3", 0.854]], "relaxed_in": "r²SCAN", "starting_structure": "a calculated one from the Alexandria database"}, "ground_state": {"method": "r²SCAN", "program": "dft", "energy_above_hull_meV_per_atom": 96}, "notes_on_the_results": {"notes": ["By their coarse meshes of k-points, the list's energies can be several meV off.", "The polarisation is averaged over about 0.1 eV, and is negative since it favours the minority spin.", "The magnetic order is undecided, since the lowest states are too close to rank with confidence. One of them has no moments, and the values are for another. DFT often gives a metal weak moments that the real one lacks, so this one's may not be real.", "This is the lowest state found from seven collinear starts. The list's distances and energies, per Rh, are from rougher runs with fewer k-points, on the structure relaxed from parallel spins. With the full k-points, and relaxed only where that promised a gain, the best other state lies 1.7 meV per Rh higher."]}}